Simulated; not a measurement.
{"formula": "AuZn2Ga8", "space_group": "C2/m", "property": "Bader charges", "method": {"name": "r²SCAN, with Bader's analysis of the density", "program": "our DFT code", "known_error": "In our tests on over 100 crystals, our DFT code's and VASP's mean charges of an element differed by 0.01 e in the median, and by about 0.3 e at most, in perchlorates, where our DFT code's match a calculation with all the electrons."}, "notes": ["Sites are numbered by element in the order of the structure's list, and are given only where an element's atoms differ by 0.05 e or more.", "A Bader charge is not an oxidation state: in a salt it's usually smaller, and in an alloy it also counts how the atoms share the space.", "Our own script averages the atoms' charges, and gives any maximum of the density on a bond between two like atoms of a non-metal or metalloid to those atoms.", "Electrons between the atoms, as in an electride, count as an atom's unless the density has a maximum there.", "The values leave out spin–orbit coupling."], "values": {"mean_charges_e": {"Au": -0.95, "Zn": 0.23, "Ga": 0.06}, "charges_of_unlike_sites_e": {"Ga1": 0.11, "Ga2": 0.06, "Ga3": 0.04}, "mean_basin_volumes_Å3": {"Au": 22.3, "Zn": 15.6, "Ga": 18.8}}, "structure": {"cell": {"a": 10.662, "b": 8.256, "c": 4.741, "beta": 101.98}, "sites": [["Au", "2a", 0, 0, 0], ["Zn", "4i", 0.1274, 0, 0.5651], ["Ga", "4i", 0.2512, 0, 0.151], ["Ga", "4i", 0.373, 0, 0.7183], ["Ga", "8j", 0.0648, 0.2872, 0.778]], "relaxed_in": "r²SCAN", "starting_structure": "a calculated one from the Alexandria database"}, "ground_state": {"method": "r²SCAN", "program": "our DFT code", "energy_above_hull_meV_per_atom": 105, "magnetic_order": "none"}, "run_times": {"this_property": ["Our DFT code, r²SCAN single point with Bader charges (11 atoms, 432 k-points): 27 s on 16 vCPUs (Intel Xeon)."]}}